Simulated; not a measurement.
{"formula": "CuNpSe2", "space_group": "P2_1/c", "property": "Mössbauer parameters", "of": {"nucleus": "237Np"}, "method": {"name": "r²SCAN", "program": "dft", "known_error": "In our tests its isomer shifts missed 6 measured ones by 6 mm/s on average, of a range of 92."}, "notes": ["The parameters are for atoms at rest. They are calculated with harder PAW data than usual. Velocities are for the γ ray of 59.54 keV. The coupling is eQVzz, for the ground level's tabulated quadrupole moment Q of +3886 mb (Stone, IAEA, INDC(NDS)-0833, 2021).", "The isomer shift is against NpAl₂, from the density at the nucleus by a straight line that is fitted to the measured shifts of 6 sites. So few sites, of which only one is in a metal, make the known error itself unsure. The one of Np(VI) was missed by 16 mm/s when it was left out of the fit. We haven't compared this nucleus's calculated couplings with measured ones.", "Spin–orbit coupling is left out, which can move the gradients at and beside Np. In our tests it moved some heavy elements' by next to nothing, and Bi's in Bi₂Se₃ by over half.", "The gradients are those of the magnetic state, whose order, uneven filling of the orbitals or slight distortion can give a site a gradient or an asymmetry that the structure's symmetry forbids.", "The remaining notes are on the crystal's structure and ground state.", "A partly filled 5f shell has several states in r²SCAN, and a calculation can end in one that is up to 0.1 eV per atom above the lowest, with another gap and another ranking of the magnetic orders.", "The ground state's moments on neptunium are the spins alone, without the orbital moments that spin–orbit coupling brings. The real moments on neptunium, and their order, may be quite different, or they may vanish.", "r²SCAN puts the filled 5f levels of neptunium too high and the empty ones too low, so the real gap may be much wider than r²SCAN's.", "With spin–orbit coupling a gap in r²SCAN is usually too narrow, so it needn't be nearer the real one than the gap without.", "r²SCAN can choose the wrong magnetic order, or give one to a crystal that really has none."], "caution": "The crystal's structure or ground state is in some doubt; see the notes after the results.", "values": {"sites": {"Np": {"isomer_shift_mm_per_s": 28, "quadrupole_coupling_mm_per_s": null}}}, "structure": {"cell": {"a": 6.723, "b": 7.452, "c": 7.168, "beta": 97.39}, "sites": [["Cu", "4e", 0.0712, 0.1556, 0.0474], ["Np", "4e", 0.3065, 0.5508, 0.1942], ["Se", "4e", 0.0935, 0.6139, 0.7812], ["Se", "4e", 0.4169, 0.2229, 1.0016]], "relaxed_in": "r²SCAN", "starting_structure": "a measured one from the Crystallography Open Database"}, "ground_state": {"method": "r²SCAN", "program": "dft", "energy_above_hull_meV_per_atom": 0, "magnetic_order": "ferromagnetic"}, "notes_on_the_results": {"notes": ["At Np the calculation gives a quadrupole coupling eQVzz of −33.39 mm/s, from Vzz = −17.1 at 34° to its shortest bond (to Se) and η = 0.38, with Vzz in 10²¹ V/m².", "No quadrupole coupling is given as a value, since the f shell may be partly filled, and this calculation can't be relied on for which of its orbitals are filled.", "No hyperfine field is given, since at Np it usually comes mostly from the 5f electrons' orbital moment, which needs spin–orbit coupling.", "The remaining notes are on the crystal's structure and ground state.", "The ground state's band edges weren't searched for again with spin–orbit coupling, so its gap with that may be too wide."]}, "run_times": {"this_property": ["r²SCAN single point with electric field gradients, with its SCF unconverged (16 atoms, 128 k-points, spin-polarised, 800 eV cutoff): 12 min on 16 vCPUs (AMD EPYC).", "r²SCAN single point with electric field gradients (16 atoms, 128 k-points, spin-polarised, 800 eV cutoff): 25 min on 32 vCPUs (Intel Xeon).", "Together these used 17 vCPU-hours."]}}